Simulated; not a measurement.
{"formula": "NH4FePO4·H2O", "space_group": "Pc", "property": "refractive index and optical absorption", "method": {"name": "r²SCAN+U+rVV10 by independent particles, moved to HSE06's gap, without excitons, local fields, phonons or spin–orbit coupling", "program": "dft", "known_error": "We have no test on magnets, and in our tests on 54 other crystals with direct gaps over 1.2 eV, it missed the refractive index measured below the gap by 3% on average."}, "notes": ["In a magnet one shift for all transitions is crude, and those within an ion's own shell, which colour many such crystals, are missing. Local fields would lower the index and the absorption most for light polarised perpendicular to its layers. In our tests on four layered semiconductors, that index less the one within the layers was 0.2 to 0.6 too high, so a large birefringence may be half the real one, and a small one many times too small or of the wrong sign.", "The onsets share the error of HSE06's gap. In our tests on 44 magnetic insulators of 3d metals, HSE06 missed the measured gap, mostly an edge of absorption, by 0.7 eV on average, and was usually too wide.", "The remaining notes are on the crystal's structure and ground state.", "In our tests on oxides, the gap in r²SCAN with a U missed measured ones by 0.5 eV on average, and was about as often too wide as too narrow.", "r²SCAN+U+rVV10 can choose the wrong magnetic order, or give one to a crystal that really has none.", "With a U, an order of the d orbitals can distort a crystal far more than it really does."], "caution": "Some of these results are doubtful; see the notes after them.", "values": {"refractive_index_at_long_wavelengths": 1.63, "electronic_permittivity": 2.67, "refractive_index_at_589_nm": 1.65, "refractive_index_at_589_nm_by_polarisation": {"along b": 1.63, "at 50° from a": 1.65, "at 12° from c": 1.67}, "birefringence_at_long_wavelengths": 0.035, "birefringence_at_589_nm": 0.036, "abbe_number": 60, "onset_of_direct_absorption_at_1_per_μm_eV": 4.25, "onset_above_band_gap_eV": 0.19, "onset_of_direct_absorption_at_10_per_μm_eV": 7.3, "direct_absorption_at_589_nm_per_μm": 0, "efficiency_of_an_ideal_solar_cell_0.5_μm_thick_by_direct_absorption_percent": 0.0}, "structure": {"cell": {"a": 4.783, "b": 8.753, "c": 7.186, "beta": 128.32}, "sites": [["N", "2a", 0, 0.0298, 0], ["H", "2a", 0.1129, 0.1113, 0.1294], ["H", "2a", 0.1993, 0.0323, 0.5151], ["H", "2a", 0.3421, 0.2915, 0.8522], ["H", "2a", 0.5227, 0.3069, 0.1232], ["H", "2a", 0.8352, 0.0808, 0.8338], ["H", "2a", 0.8423, 0.0421, 0.5157], ["Fe", "2a", 0.8782, 0.4777, 0.0147], ["P", "2a", 0.4434, 0.3018, 0.513], ["O", "2a", 0.1393, 0.3256, 0.5245], ["O", "2a", 0.3616, 0.3711, 0.2849], ["O", "2a", 0.5257, 0.1306, 0.5294], ["O", "2a", 0.5702, 0.2847, 0.0113], ["O", "2a", 0.7869, 0.3891, 0.7205]], "relaxed_in": "r²SCAN+U+rVV10 (U = 2.5 eV on Fe)", "starting_structure": "a calculated one from the Materials Project"}, "ground_state": {"method": "r²SCAN+U+rVV10", "program": "dft", "energy_above_hull_meV_per_atom": 0, "magnetic_order": "antiferromagnetic"}, "notes_on_the_results": {"notes": ["Every transition is moved up by 0.72 eV, which makes the least direct gap 4.06 eV, as in HSE06. That is also its band gap.", "The transition across r²SCAN+U+rVV10's least direct gap is weak: its Kane energy 2|p|²/m is 0.01 eV, as a mean over polarisations. That is summed over the 2 transitions within about 0.03 eV of the lowest. No transition at that point up to 3.0 eV higher has a mean Kane energy of 1 eV.", "Some polarisation reaches 1 per μm at 4.22 eV, but from 4.94 to 5.43 eV none does, and only at 5.65 eV do they all. The first polarisation lies nearly perpendicular to the bc plane and the last along b, 90° apart. In between, the strongest absorption falls back to 0.06 per μm, at 4.54 eV.", "A weaker band lies below the main absorption, and the onset at 1 per μm may be either's.", "The remaining notes are on the crystal's structure and ground state.", "The crystal's relaxation began in space group Pmn2_1 with 28 atoms in the primitive cell, and didn't keep that symmetry."]}, "run_times": {"this_property": ["HSE06 single point with band energies (56 atoms, 16 k-points, bands at 2 k-points, spin-polarised): 2.5 min on 16 vCPUs (AMD EPYC).", "r²SCAN+U+rVV10 single point with independent-particle optics, 2 runs (56 atoms, 90 k-points, spin-polarised): 2.6 min (1 k-point for the optics, 95 empty bands) and 70 min (143 empty bands) on 16 vCPUs (AMD EPYC).", "Together these used 20 vCPU-hours."]}}